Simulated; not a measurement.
{"material": "amorphous SiO₂/largely crystalline HfO₂ with an oxide layer of 50% Al and 50% Ge", "family": "dipole layers between amorphous silica and largely crystalline hafnia", "design": {"dopant": "Ge", "codopant": "Al", "share": 50}, "added_cations_1e14_per_cm2": {"Al": 3.63, "Ge": 3.63}, "method": "Learned potentials made this structure. NEP89 quenched the two films, and PET-MAD relaxed them, and then, with every mass set to 25 u, melted the middle of the stack at 5000 K, held it at 3200 K for 4.5 ps, cooled it to 1400 K in 9 ps and then to 100 K, and relaxed it. r²SCAN at 500 eV (PAW, Γ point, dipole correction) then relaxed it for up to 12 steps, towards 0.12 eV/Å. Atoms tagged 0 stayed where the potentials put them, and those tagged 2 moved as one body. The undoped stacks' and crystalline oxides' values were calculated beforehand in the DFT code, with the same PAW files. A threshold shift is the vacuum step of a blank, which is the same stack with a layer of HfO₂, less this stack's.", "check_against_measurements": "This method missed its check: for six elements, differences between mean shifts were 0.32 V off, where 0.25 was allowed and predicting no change gives 0.44. That supports a large change's direction, and not its size. The other quantities are unchecked. Measured with Al alone, in other stacks: +40 mV for each 10¹⁴/cm² (Suarez-Segovia et al., IEEE Electron Device Letters), and +0.12 V for 0.56 nm of its oxide (Zheng et al., IEEE Transactions on Electron Devices, 2022). No measured shift was compared for Ge.", "limits": "There is no silicon channel, gate metal or fixed charge, and the layer was put at the interface by hand. The potentials have no explicit long-range electrostatics. PET-MAD's energies favour large dipoles more than r²SCAN's do, so it probably exaggerates differences between layers. The slab's free faces can set its gap. The melt's height is fixed by an assumed volume for each oxide, which the added thickness mostly repeats.", "note": "This is one small glass. Its step scatters from glass to glass by 0.6 to 1.2 V, depending on the layer, so only the mean of many is a prediction. A state's shares are as the DFT code divides it among the atoms, and another division would give other shares.", "zero_of_the_shifts": "The blank only adds HfO₂ to HfO₂, which should shift nothing, yet its vacuum step lies 0.26 ± 0.05 V from that of the stack with no layer, for an unknown cause. So the zero of these shifts is unsure by about that much, and those from the blank were mostly more negative than the measured ones.", "threshold_shift_of_all_cells_V": {"mean": 0.237, "standard_error": 0.084, "cells": 124, "mean_from_the_stack_with_no_layer": 0.502}, "r2SCAN": {"vacuum_step_hafnia_less_silica_eV": -0.874, "slab_gap_eV": 3.294, "highest_filled_state_shares": {"O": 0.93, "Si": 0.0, "Hf": 0.07, "Al": 0.0, "Ge": 0.0}, "lowest_empty_state_shares": {"O": 0.57, "Si": 0.02, "Hf": 0.08, "Al": 0.07, "Ge": 0.27}, "threshold_shift_V": -0.392, "largest_force_left_eV_per_angstrom": 0.089, "dopants": {"Al": {"effective_coordination_number": 4.07, "oxygen_bond_angstrom": 1.807, "share_of_its_oxygens_on_Si": 0.43, "share_of_its_oxygens_on_Hf": 0.36}, "Ge": {"effective_coordination_number": 4.14, "oxygen_bond_angstrom": 1.769, "share_of_its_oxygens_on_Si": 0.27, "share_of_its_oxygens_on_Hf": 0.47}}, "Si_O_Si_bridges": 43, "oxygens_on_one_Si": 10, "O_O_bonds": 0}, "structure_from_the_learned_potentials": {"cell_angstrom": [10.5, 10.5, 29.0], "elements": "O O Si O O O O O O Si Si O Si Si Si O O O Si O O O Si O O O Si Si O O Si O O O Si O Si O O Si O O O O O Si O Si O Si Si O O Si Si Si O O O O O Si O O O O Si Si O O O O Hf O O Hf Hf O O Hf O O O Hf O O O O O O O O O Hf O O O Hf Hf O O Hf O Hf O O Hf O Hf O Hf O O O Hf O Hf Hf O O O O O Hf Hf O Hf Hf Hf Hf O O O O O O Hf O O O O Hf O O O Al O O Ge O O Ge O O Ge O O Ge O O Al Al O Al O O", "tags": "0111101110000010111110111110000101101110001000100110001101101110110101012112212111112221121122221122211112222121211112222211211211111122112222221111111111111111111111", "positions_angstrom": [[4.499, 5.243, 8.228], [1.635, 2.729, 10.307], [5.956, 5.595, 14.474], [4.781, 5.657, 13.352], [4.601, 7.863, 11.978], [5.368, 9.921, 8.057], [7.589, 2.116, 14.908], [8.98, 9.377, 11.455], [9.604, 4.853, 10.973], [0.792, 3.009, 8.878], [7.914, 2.068, 6.604], [8.447, 5.785, 8.737], [2.76, 0.124, 5.863], [0.438, 2.083, 6.093], [8.967, 6.124, 10.213], [2.792, 8.955, 5.45], [2.457, 6.924, 12.951], [9.572, 7.214, 12.844], [2.0, 8.463, 13.259], [7.715, 6.542, 11.183], [10.074, 7.326, 10.264], [0.823, 3.657, 5.709], [5.08, 8.38, 10.534], [5.921, 1.439, 10.03], [7.202, 8.238, 13.091], [7.712, 2.962, 11.097], [1.247, 4.053, 14.407], [3.788, 9.513, 8.251], [1.086, 4.467, 8.159], [6.609, 2.054, 5.598], [2.963, 7.455, 6.281], [5.486, 7.017, 9.721], [4.731, 3.863, 5.973], [5.776, 4.136, 15.195], [4.842, 5.494, 9.783], [4.02, 1.155, 5.445], [3.859, 6.458, 12.304], [3.857, 9.26, 9.876], [6.383, 9.331, 10.805], [8.201, 5.135, 7.28], [9.337, 1.757, 5.85], [6.716, 5.608, 6.711], [10.076, 2.461, 11.928], [8.079, 3.522, 7.308], [2.84, 0.066, 7.482], [6.01, 0.874, 8.473], [5.621, 4.155, 10.289], [5.057, 2.26, 6.131], [9.622, 5.495, 6.51], [9.227, 3.282, 10.839], [6.124, 2.768, 11.007], [3.342, 8.028, 7.758], [1.396, 0.926, 5.403], [5.08, 5.308, 6.698], [1.204, 2.577, 11.935], [7.986, 6.83, 12.768], [7.493, 1.018, 7.794], [1.63, 1.349, 12.903], [7.527, 9.836, 15.447], [1.676, 6.366, 6.298], [3.649, 5.653, 10.904], [7.456, 9.451, 12.001], [9.739, 2.901, 9.367], [4.261, 6.503, 5.9], [5.62, 2.618, 12.55], [1.014, 8.875, 12.028], [0.707, 5.04, 6.647], [10.101, 8.212, 11.636], [0.707, 1.94, 7.675], [1.574, 3.936, 12.804], [5.08, 1.998, 7.744], [7.391, 0.343, 12.844], [9.029, 4.778, 22.058], [6.008, 10.04, 19.807], [7.031, 2.992, 18.056], [3.777, 2.192, 23.163], [7.277, 2.192, 23.165], [1.844, 7.074, 19.851], [5.526, 6.141, 23.538], [4.788, 9.436, 18.154], [8.175, 0.842, 17.594], [8.384, 7.679, 16.212], [3.998, 0.798, 17.925], [8.889, 9.47, 17.16], [0.273, 8.915, 21.782], [9.03, 3.336, 23.587], [3.777, 8.914, 21.779], [4.924, 9.321, 16.029], [8.218, 4.715, 16.706], [3.781, 6.192, 21.58], [9.68, 5.168, 19.225], [2.49, 4.565, 19.907], [7.271, 8.913, 21.78], [9.022, 10.027, 22.065], [7.275, 6.194, 21.58], [9.023, 0.892, 23.538], [3.722, 3.26, 17.496], [1.282, 8.501, 18.699], [5.525, 10.031, 22.068], [7.282, 3.664, 21.772], [2.026, 3.334, 23.581], [0.099, 0.952, 19.389], [5.54, 2.133, 19.958], [3.663, 6.432, 19.476], [9.129, 8.055, 18.748], [0.278, 6.195, 21.578], [5.53, 4.78, 22.056], [5.526, 0.896, 23.544], [0.274, 7.438, 23.168], [9.13, 2.289, 19.923], [3.776, 7.438, 23.168], [2.388, 0.76, 15.624], [9.021, 8.582, 23.592], [5.2, 4.726, 19.783], [8.61, 2.74, 16.773], [5.218, 7.715, 19.547], [7.218, 8.21, 19.656], [0.276, 2.191, 23.162], [2.025, 6.139, 23.534], [3.78, 3.663, 21.77], [2.025, 0.892, 23.535], [0.273, 0.944, 21.579], [0.415, 7.323, 17.043], [6.202, 4.826, 17.949], [7.272, 7.438, 23.169], [1.635, 10.022, 19.93], [0.692, 3.962, 18.985], [2.025, 10.026, 22.063], [7.376, 1.394, 19.534], [9.112, 6.298, 17.62], [3.149, 8.324, 18.059], [1.75, 2.181, 19.526], [1.479, 4.885, 17.45], [8.779, 10.178, 19.95], [3.783, 0.944, 21.581], [2.025, 8.581, 23.591], [3.766, 2.766, 19.741], [10.364, 2.554, 17.707], [7.273, 0.944, 21.581], [0.278, 3.664, 21.768], [5.522, 8.585, 23.597], [2.029, 4.778, 22.056], [9.026, 6.141, 23.536], [5.528, 3.338, 23.583], [0.188, 10.117, 17.767], [0.915, 1.215, 14.52], [9.882, 0.334, 14.835], [2.867, 6.47, 15.723], [1.198, 6.881, 15.527], [6.775, 8.88, 17.718], [1.082, 8.357, 14.613], [8.2, 0.521, 14.386], [4.318, 5.638, 17.612], [0.481, 5.438, 14.812], [3.576, 1.802, 16.527], [7.256, 6.328, 18.608], [2.705, 3.813, 15.214], [3.017, 4.919, 16.61], [7.408, 5.658, 13.693], [5.925, 6.751, 15.575], [6.623, 8.328, 15.912], [3.896, 10.25, 14.935], [0.308, 2.829, 14.913], [5.897, 2.612, 14.277], [3.177, 9.497, 13.591], [4.732, 1.459, 15.132]]}, "structure_after_r2SCAN": {"cell_angstrom": [10.5, 10.5, 29.0], "elements": "O O Si O O O O O O Si Si O Si Si Si O O O Si O O O Si O O O Si Si O O Si O O O Si O Si O O Si O O O O O Si O Si O Si Si O O Si Si Si O O O O O Si O O O O Si Si O O O O Hf O O Hf Hf O O Hf O O O Hf O O O O O O O O O Hf O O O Hf Hf O O Hf O Hf O O Hf O Hf O Hf O O O Hf O Hf Hf O O O O O Hf Hf O Hf Hf Hf Hf O O O O O O Hf O O O O Hf O O O Al O O Ge O O Ge O O Ge O O Ge O O Al Al O Al O O", "tags": "0111101110000010111110111110000101101110001000100110001101101110110101012112212111112221121122221122211112222121211112222211211211111122112222221111111111111111111111", "positions_angstrom": [[4.499, 5.243, 8.228], [1.664, 2.684, 10.238], [5.978, 5.751, 14.361], [4.756, 5.717, 13.3], [4.796, 7.88, 11.916], [5.368, 9.921, 8.057], [7.602, 2.325, 14.611], [9.05, 9.442, 11.17], [9.584, 4.886, 10.995], [0.792, 3.009, 8.878], [7.914, 2.068, 6.604], [8.447, 5.785, 8.737], [2.76, 0.124, 5.863], [0.438, 2.083, 6.093], [9.016, 6.154, 10.176], [2.792, 8.955, 5.45], [2.507, 7.12, 12.73], [9.648, 7.387, 12.702], [2.081, 8.679, 12.976], [7.78, 6.681, 11.097], [10.169, 7.307, 10.137], [0.823, 3.657, 5.709], [5.164, 8.415, 10.447], [5.916, 1.482, 10.009], [7.306, 8.436, 12.938], [7.718, 2.982, 11.089], [1.186, 4.212, 14.172], [3.788, 9.513, 8.251], [1.086, 4.467, 8.159], [6.609, 2.054, 5.598], [2.963, 7.455, 6.281], [5.547, 7.062, 9.614], [4.731, 3.863, 5.973], [5.826, 4.305, 15.124], [4.901, 5.548, 9.742], [4.02, 1.155, 5.445], [3.917, 6.554, 12.219], [3.869, 9.258, 9.873], [6.453, 9.397, 10.614], [8.201, 5.135, 7.28], [9.337, 1.757, 5.85], [6.716, 5.608, 6.711], [10.085, 2.454, 11.865], [8.079, 3.522, 7.308], [2.84, 0.066, 7.482], [6.01, 0.874, 8.473], [5.718, 4.236, 10.228], [5.057, 2.26, 6.131], [9.622, 5.495, 6.51], [9.222, 3.316, 10.823], [6.132, 2.826, 10.951], [3.342, 8.028, 7.758], [1.396, 0.926, 5.403], [5.08, 5.308, 6.698], [1.214, 2.596, 11.841], [8.057, 7.004, 12.671], [7.493, 1.018, 7.794], [1.653, 1.412, 12.835], [7.427, 10.084, 15.156], [1.676, 6.366, 6.298], [3.709, 5.72, 10.843], [7.556, 9.575, 11.772], [9.737, 2.958, 9.348], [4.261, 6.503, 5.9], [5.555, 2.723, 12.459], [1.087, 9.018, 11.728], [0.707, 5.04, 6.647], [10.181, 8.304, 11.426], [0.707, 1.94, 7.675], [1.551, 4.016, 12.592], [5.08, 1.998, 7.744], [7.511, 0.511, 12.523], [9.039, 5.091, 21.672], [6.031, 10.303, 19.46], [7.098, 3.268, 17.677], [3.787, 2.504, 22.777], [7.287, 2.505, 22.779], [1.827, 7.308, 19.483], [5.536, 6.453, 23.152], [4.81, 9.639, 17.86], [8.219, 1.097, 17.24], [8.386, 7.915, 15.871], [3.976, 0.985, 17.71], [8.901, 9.703, 16.799], [0.283, 9.227, 21.396], [9.04, 3.649, 23.201], [3.787, 9.226, 21.393], [4.91, 9.491, 15.738], [8.384, 4.936, 16.319], [3.791, 6.505, 21.194], [9.625, 5.418, 18.967], [2.472, 4.82, 19.544], [7.281, 9.225, 21.394], [9.032, 10.339, 21.679], [7.285, 6.507, 21.194], [9.032, 1.205, 23.152], [3.622, 3.446, 17.237], [1.303, 8.747, 18.34], [5.535, 10.343, 21.682], [7.291, 3.976, 21.386], [2.036, 3.646, 23.195], [0.1, 1.179, 19.003], [5.56, 2.43, 19.543], [3.644, 6.684, 19.1], [9.13, 8.303, 18.416], [0.287, 6.507, 21.192], [5.54, 5.093, 21.67], [5.536, 1.208, 23.158], [0.284, 7.75, 22.782], [9.171, 2.612, 19.52], [3.785, 7.751, 22.782], [2.372, 0.896, 15.428], [9.031, 8.895, 23.206], [5.227, 5.028, 19.434], [8.716, 2.977, 16.422], [5.226, 7.957, 19.187], [7.231, 8.406, 19.318], [0.285, 2.503, 22.776], [2.035, 6.451, 23.148], [3.789, 3.975, 21.384], [2.035, 1.204, 23.149], [0.283, 1.256, 21.192], [0.393, 7.574, 16.69], [6.178, 5.05, 17.602], [7.282, 7.75, 22.783], [1.658, 10.274, 19.553], [0.616, 4.157, 18.762], [2.035, 10.338, 21.677], [7.399, 1.688, 19.148], [9.141, 6.508, 17.313], [3.16, 8.525, 17.71], [1.747, 2.416, 19.254], [1.346, 5.094, 17.172], [8.834, 10.492, 19.582], [3.793, 1.256, 21.195], [2.035, 8.894, 23.205], [3.74, 2.978, 19.443], [10.457, 2.734, 17.382], [7.282, 1.256, 21.195], [0.287, 3.976, 21.382], [5.532, 8.898, 23.211], [2.039, 5.09, 21.67], [9.036, 6.453, 23.15], [5.538, 3.651, 23.197], [0.206, 10.336, 17.398], [0.875, 1.352, 14.418], [9.828, 0.483, 14.693], [2.812, 6.64, 15.444], [1.17, 7.092, 15.188], [6.796, 9.119, 17.409], [1.15, 8.61, 14.32], [8.18, 0.72, 14.117], [4.252, 5.798, 17.287], [0.454, 5.633, 14.483], [3.528, 1.964, 16.325], [7.258, 6.56, 18.214], [2.63, 3.98, 14.97], [2.9, 5.098, 16.357], [7.415, 5.841, 13.564], [5.934, 6.914, 15.448], [6.619, 8.534, 15.641], [3.889, 10.447, 14.675], [0.226, 2.994, 14.691], [5.877, 2.792, 14.163], [3.28, 9.694, 13.272], [4.702, 1.647, 14.953]]}, "run_times": ["melt and quench of 2 cells with the learned potential PET-MAD, 64 runs (166 atoms): 2,075 to 5,449 s each on 4 vCPUs (AMD EPYC, Intel Xeon).", "r²SCAN relaxation, 128 runs (166 atoms): 101 to 726 s each on 16 vCPUs (AMD EPYC, Intel Xeon).", "HSE06 single point, 4 runs (166 atoms): 355 to 490 s each on 16 vCPUs (AMD EPYC)."]}